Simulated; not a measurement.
{"formula": "Nd2Ti2O7", "space_group": "P2_1", "property": "formation and cohesive energy", "units": {"formation energy": "eV per atom"}, "notes": ["The measured volume is a single paper's, mostly at room temperature, and other papers' can differ from it by 1 or 2%.", "These energies are for 0 K, without zero-point motion, and without spin–orbit coupling unless their method names it.", "The starting structure is a measured one from the Crystallography Open Database, with 44 atoms in the primitive cell.", "Our PAW files hold the 4f electrons of Nd in the core, as those of a trivalent ion, so its 4f moments and levels are left out unless a method treats that shell by name.", "A method without structure_from relaxed the crystal itself. Its time sums all of its runs on this crystal, with any search of magnetic orders. A method with structure_from starts from that ground state, whose runs its time leaves out, and so does one with relaxed_again_from, which then relaxes the crystal by its own method. Runs on elements and free atoms, which many crystals share, are mostly left out too. Machines differ, so like runs' times can differ severalfold. K-points are counted before symmetry."], "calculated": {"the local density approximation": [{"method": "LDA", "program": "dft", "notes": ["Its PAW files were made for PBE, and in tests two programs' LDA formation energies typically differed by 0.01 eV per atom, and by 0.02 in oxides."], "values": {"formation energy": -3.648}, "volume_above_measured_percent": -3.2, "vCPU_hours": 1.1, "longest_run": "LDA relaxation (44 atoms, 18 k-points, 10 steps): 2.1 min on 16 vCPUs (Intel Xeon)"}], "GGAs": [{"method": "BLYP", "program": "dft", "values": {"formation energy": -3.41}, "volume_above_measured_percent": 7.8, "vCPU_hours": 1.7, "longest_run": "BLYP relaxation (44 atoms, 18 k-points, 15 steps): 3.1 min on 16 vCPUs (Intel Xeon)"}, {"method": "PBE", "program": "dft", "values": {"formation energy": -3.275}, "volume_above_measured_percent": 3.7, "vCPU_hours": 1.4, "longest_run": "PBE relaxation (44 atoms, 18 k-points, 10 steps): 2.6 min on 16 vCPUs (Intel Xeon)"}, {"method": "PBEsol", "program": "dft", "values": {"formation energy": -3.37}, "volume_above_measured_percent": -0.4, "vCPU_hours": 1.0, "longest_run": "PBEsol relaxation (44 atoms, 18 k-points, 11 steps): 84 s on 16 vCPUs (AMD EPYC)"}, {"method": "revPBE", "program": "dft", "values": {"formation energy": -3.112}, "volume_above_measured_percent": 6.3, "vCPU_hours": 1.1, "longest_run": "revPBE relaxation (44 atoms, 18 k-points, 12 steps): 96 s on 16 vCPUs (AMD EPYC)"}, {"method": "RPBE", "program": "dft", "values": {"formation energy": -3.098}, "volume_above_measured_percent": 7.3, "vCPU_hours": 1.1, "longest_run": "RPBE relaxation (44 atoms, 18 k-points, 12 steps): 1.7 min on 16 vCPUs (AMD EPYC)"}], "GGAs with dispersion forces": [{"method": "PBE+D3", "program": "dft", "values": {"formation energy": -3.337}, "volume_above_measured_percent": 1.3, "vCPU_hours": 1.0, "longest_run": "PBE+D3 single point with band energies (44 atoms, 18 k-points, bands at 71 k-points): 99 s on 16 vCPUs (Intel Xeon)"}, {"method": "revPBE+D3", "program": "dft", "values": {"formation energy": -3.237}, "volume_above_measured_percent": 1.3, "vCPU_hours": 1.4, "longest_run": "revPBE+D3 relaxation (44 atoms, 18 k-points, 13 steps): 2.0 min on 16 vCPUs (AMD EPYC)"}], "meta-GGAs": [{"method": "r²SCAN", "program": "dft", "values": {"formation energy": -3.596}, "volume_above_measured_percent": 1.2, "vCPU_hours": 1.1, "longest_run": "r²SCAN single point (44 atoms, 80 k-points): 97 s on 16 vCPUs (Intel Xeon)", "notes_on_the_results": {"notes": ["Its formation energy is from double hcp Nd (space group P6_3/mmc), ω-Ti (space group P6/mmm, lower in r²SCAN than its usual form) and O₂ molecules."]}}, {"method": "r²SCAN+D3", "program": "dft", "values": {"formation energy": -3.63}, "volume_above_measured_percent": 0.2, "vCPU_hours": 0.91, "longest_run": "r²SCAN+D3 single point with band energies (44 atoms, 18 k-points, bands at 71 k-points): 1.9 min on 16 vCPUs (Intel Xeon)"}, {"method": "r²SCAN+D4", "program": "dft", "values": {"formation energy": -3.653}, "volume_above_measured_percent": 0.5, "vCPU_hours": 0.61, "longest_run": "r²SCAN+D4 single point with band energies (44 atoms, 18 k-points, bands at 71 k-points): 43 s on 16 vCPUs (AMD EPYC)"}, {"method": "r²SCAN+rVV10", "program": "dft", "values": {"formation energy": -3.659}, "volume_above_measured_percent": 0.2, "vCPU_hours": 0.6, "longest_run": "r²SCAN+rVV10 single point with band energies (44 atoms, 18 k-points, bands at 71 k-points): 35 s on 16 vCPUs (AMD EPYC)", "notes_on_the_results": {"notes": ["Its formation energy is from double hcp Nd (space group P6_3/mmc), ω-Ti (space group P6/mmm, lower in r²SCAN+rVV10 than its usual form) and O₂ molecules."]}}], "hybrid functionals": [{"method": "B3LYP", "program": "dft", "values": {}, "volume_above_measured_percent": 4.1, "vCPU_hours": 7.9, "longest_run": "B3LYP relaxation (44 atoms, 9 k-points, 10 steps): 20 min on 16 vCPUs (AMD EPYC)"}, {"method": "HSE06", "program": "dft", "values": {"formation energy": -3.443}, "volume_above_measured_percent": 0.6, "vCPU_hours": 6.7, "longest_run": "HSE06 relaxation (44 atoms, 9 k-points, 9 steps): 18 min on 16 vCPUs (AMD EPYC)", "notes_on_the_results": {"notes": ["Its formation energy is from double hcp Nd (space group P6_3/mmc), ω-Ti (space group P6/mmm, ferrimagnetic in the lowest state that our search found in HSE06, unlike the real metal; HSE06 puts this form 38 meV per atom lower than hcp Ti) and O₂ molecules."]}}, {"method": "HSE06+D3", "program": "dft", "values": {"formation energy": -3.502}, "volume_above_measured_percent": -2.1, "vCPU_hours": 5.4, "longest_run": "HSE06+D3 relaxation (44 atoms, 9 k-points, 7 steps): 13 min on 16 vCPUs (AMD EPYC)", "notes_on_the_results": {"notes": ["Its formation energy is from double hcp Nd (space group P6_3/mmc), ω-Ti (space group P6/mmm, ferrimagnetic in the lowest state that our search found in HSE06+D3, unlike the real metal; HSE06+D3 puts this form 37 meV per atom lower than hcp Ti) and O₂ molecules."]}}, {"method": "HSEsol", "program": "dft", "values": {"formation energy": -3.541}, "volume_above_measured_percent": -2.0, "vCPU_hours": 6.0, "longest_run": "HSEsol relaxation (44 atoms, 9 k-points, 8 steps): 16 min on 16 vCPUs (AMD EPYC)", "notes_on_the_results": {"notes": ["Its formation energy is from double hcp Nd (space group P6_3/mmc), ω-Ti (space group P6/mmm, ferrimagnetic in the lowest state that our search found in HSEsol, unlike the real metal; HSEsol puts this form 27 meV per atom lower than hcp Ti) and O₂ molecules."]}}, {"method": "PBE0", "program": "dft", "values": {}, "volume_above_measured_percent": 0.6, "vCPU_hours": 9.8, "longest_run": "PBE0 relaxation (44 atoms, 9 k-points, 8 steps): 27 min on 16 vCPUs (Intel Xeon)"}, {"method": "r²SCAN0", "program": "dft", "values": {}, "volume_above_measured_percent": -0.5, "vCPU_hours": 11, "longest_run": "r²SCAN0 relaxation (44 atoms, 9 k-points, 10 steps): 33 min on 16 vCPUs (Intel Xeon)"}, {"method": "r²SCANh", "program": "dft", "values": {}, "volume_above_measured_percent": 0.5, "vCPU_hours": 6.5, "longest_run": "r²SCANh relaxation (44 atoms, 9 k-points, 6 steps): 17 min on 16 vCPUs (AMD EPYC)"}]}}